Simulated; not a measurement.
{"formula": "Sc6SbSe4", "space_group": "Cmcm", "property": "band gap", "method": {"name": "HSE06, without phonons or spin–orbit coupling", "program": "dft", "known_error": "In our tests HSE06 left no gap in two magnets that are measured to have one of about 1 eV or more."}, "notes": ["The calculation keeps the crystal's symmetry, so it could miss a gap that needs orbitals or charges to order, or atoms to pair."], "caution": "The crystal's structure or ground state is in some doubt; see the notes after the results.", "values": {"band_gap_eV": 0.0}, "structure": {"cell": {"a": 3.858, "b": 12.604, "c": 19.372}, "sites": [["Sc", "4a", 0, 0, 0], ["Sc", "4c", 0, 0.1597, 0.25], ["Sc", "8f", 0, 0.2628, 0.6022], ["Sc", "8f", 0, 0.4531, 0.1648], ["Sb", "4c", 0, 0.8309, 0.25], ["Se", "8f", 0, 0.0893, 0.1237], ["Se", "8f", 0, 0.3581, 0.0387]], "relaxed_in": "r²SCAN", "starting_structure": "a calculated one from the Alexandria database"}, "ground_state": {"method": "r²SCAN", "program": "dft", "energy_above_hull_meV_per_atom": 43, "band_gap_eV": 0.0, "band_gap_with_spin_orbit_eV": 0.0, "magnetic_order": "ferromagnetic", "kind_of_order_is_decided_in_this_method": false}, "notes_on_the_results": {"notes": ["Neither spin has a gap at the Fermi level in HSE06.", "The remaining notes are on the crystal's structure and ground state.", "The magnetic order is undecided, since the lowest states are too close to rank with confidence. DFT often gives a metal weak moments that the real one lacks, so this one's may not be real."]}, "run_times": {"this_property": ["HSE06 single point with band energies (22 atoms, 54 k-points, bands at 10 k-points, spin-polarised): 44 min on 32 vCPUs (AMD EPYC)."]}}